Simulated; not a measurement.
{"material": "amorphous SiO₂/largely crystalline HfO₂ with an oxide layer of 75% Mo and 25% La", "family": "dipole layers between amorphous silica and largely crystalline hafnia", "design": {"dopant": "Mo", "codopant": "La", "share": 25}, "added_cations_1e14_per_cm2": {"La": 1.81, "Mo": 5.44}, "method": "Learned potentials made this structure. NEP89 quenched the two films, and PET-MAD relaxed them, and then, with every mass set to 25 u, melted the middle of the stack at 5000 K, held it at 3200 K for 4.5 ps, cooled it to 1400 K in 9 ps and then to 100 K, and relaxed it. r²SCAN at 500 eV (PAW, Γ point, dipole correction) then relaxed it for up to 12 steps, towards 0.12 eV/Å. Atoms tagged 0 stayed where the potentials put them, and those tagged 2 moved as one body. The undoped stacks' and crystalline oxides' values were calculated beforehand in the DFT code, with the same PAW files. A threshold shift is the vacuum step of a blank, which is the same stack with a layer of HfO₂, less this stack's.", "check_against_measurements": "This method missed its check: for six elements, differences between mean shifts were 0.32 V off, where 0.25 was allowed and predicting no change gives 0.44. That supports a large change's direction, and not its size. The other quantities are unchecked. No measured shift was compared for Mo.", "limits": "There is no silicon channel, gate metal or fixed charge, and the layer was put at the interface by hand. The potentials have no explicit long-range electrostatics. PET-MAD's energies favour large dipoles more than r²SCAN's do, so it probably exaggerates differences between layers. The slab's free faces can set its gap. The melt's height is fixed by an assumed volume for each oxide, which the added thickness mostly repeats.", "note": "This is one small glass. Its step scatters from glass to glass by 0.6 to 1.2 V, depending on the layer, so only the mean of many is a prediction. A state's shares are as the DFT code divides it among the atoms, and another division would give other shares.", "zero_of_the_shifts": "The blank only adds HfO₂ to HfO₂, which should shift nothing, yet its vacuum step lies 0.26 ± 0.05 V from that of the stack with no layer, for an unknown cause. So the zero of these shifts is unsure by about that much, and those from the blank were mostly more negative than the measured ones.", "threshold_shift_of_all_cells_V": {"mean": -0.326, "standard_error": 0.084, "cells": 125, "mean_from_the_stack_with_no_layer": -0.053}, "r2SCAN": {"vacuum_step_hafnia_less_silica_eV": -1.249, "slab_gap_eV": 2.073, "highest_filled_state_shares": {"Si": 0.0, "O": 0.94, "Hf": 0.05, "Mo": 0.0, "La": 0.0}, "lowest_empty_state_shares": {"Si": 0.0, "O": 0.39, "Hf": 0.04, "Mo": 0.57, "La": 0.0}, "threshold_shift_V": -0.367, "largest_force_left_eV_per_angstrom": 0.105, "dopants": {"La": {"effective_coordination_number": 5.74, "oxygen_bond_angstrom": 2.46, "share_of_its_oxygens_on_Si": 0.29, "share_of_its_oxygens_on_Hf": 0.14}, "Mo": {"effective_coordination_number": 4.0, "oxygen_bond_angstrom": 1.785, "share_of_its_oxygens_on_Si": 0.08, "share_of_its_oxygens_on_Hf": 0.56}}, "Si_O_Si_bridges": 46, "oxygens_on_one_Si": 4, "O_O_bonds": 0}, "structure_from_the_learned_potentials": {"cell_angstrom": [10.5, 10.5, 30.0], "elements": "Si O Si O O O O O O Si O O O O Si Si O Si O Si O O O O Si O Si Si O O Si O O Si Si Si O O O Si O Si O O O Si Si Si Si O O O O O O O O O O O Si Si O O Si O O Si O O O O Hf O O O O O O O O O O O Hf Hf Hf O Hf O O O O O Hf Hf O O Hf O Hf O O O Hf O O O O Hf Hf O O Hf O O O O Hf Hf O O Hf Hf O O Hf O O Hf O O O Hf Hf O O O Hf O Hf O Hf O O O O O O O O O O O O O Mo La O Mo O O Mo La Mo O Mo O Mo O O O O", "tags": "11101010110010101110000110000110000010011010110111100110111000100001110011112122211211121222111221212222121122212221211121121112211112211221222211111111111111111111111111111", "positions_angstrom": [[5.216, 9.435, 11.261], [10.358, 1.039, 10.083], [2.487, 8.692, 11.398], [9.895, 1.526, 5.97], [6.231, 2.707, 12.145], [2.95, 8.216, 5.248], [3.99, 8.704, 12.089], [3.954, 6.67, 8.673], [8.813, 2.393, 11.844], [9.836, 1.164, 11.622], [7.539, 0.433, 5.202], [5.524, 9.154, 5.173], [1.577, 7.344, 11.506], [8.316, 4.594, 7.614], [8.021, 9.254, 11.274], [4.426, 3.384, 8.496], [3.587, 2.25, 12.361], [7.227, 4.526, 8.787], [1.979, 2.404, 10.196], [0.412, 2.685, 6.513], [1.203, 8.597, 7.16], [1.874, 0.763, 8.138], [1.94, 2.366, 6.097], [7.449, 5.927, 9.604], [8.346, 6.095, 10.96], [10.326, 4.081, 5.948], [7.068, 9.426, 5.643], [8.041, 10.284, 8.243], [0.317, 2.795, 8.142], [5.352, 8.647, 9.845], [3.07, 3.167, 11.085], [9.375, 7.399, 7.194], [2.1, 6.208, 6.742], [9.219, 7.242, 5.576], [4.06, 9.236, 5.903], [2.875, 1.327, 6.948], [0.509, 1.519, 12.711], [3.12, 4.274, 8.168], [8.546, 5.795, 5.251], [7.555, 3.336, 11.483], [6.602, 9.275, 12.078], [1.636, 7.568, 5.97], [8.344, 7.668, 11.361], [5.764, 4.244, 8.143], [7.484, 3.34, 9.86], [5.092, 1.559, 12.347], [8.265, 1.59, 6.079], [4.088, 8.275, 8.911], [0.624, 6.767, 10.313], [4.386, 3.266, 10.118], [7.773, 9.922, 9.792], [0.289, 7.352, 5.043], [3.415, 0.221, 5.904], [9.944, 5.8, 10.837], [2.81, 8.851, 9.785], [9.588, 9.929, 7.907], [7.794, 4.903, 11.95], [4.999, 0.526, 11.054], [9.129, 10.221, 11.955], [7.849, 1.303, 7.658], [10.303, 8.498, 7.957], [2.657, 5.803, 8.217], [1.472, 5.9, 9.275], [7.112, 9.356, 7.275], [8.732, 4.411, 6.07], [4.313, 8.902, 7.454], [8.168, 8.371, 5.042], [0.994, 1.72, 9.148], [1.657, 9.856, 12.146], [10.486, 8.036, 9.498], [4.19, 2.051, 7.594], [7.878, 3.098, 5.577], [7.266, 7.29, 17.579], [3.93, 2.979, 20.34], [4.133, 9.776, 17.735], [8.088, 8.771, 21.174], [0.764, 4.16, 24.957], [0.804, 0.518, 21.335], [4.266, 4.16, 24.957], [0.765, 9.409, 24.958], [9.517, 1.751, 22.948], [1.796, 0.129, 18.748], [7.928, 9.961, 14.653], [7.766, 9.408, 24.957], [7.847, 4.828, 19.599], [0.591, 4.439, 19.748], [9.706, 1.734, 20.865], [4.267, 9.408, 24.957], [2.444, 6.86, 20.876], [6.016, 9.726, 23.138], [6.014, 1.753, 22.948], [9.517, 9.725, 23.137], [4.931, 3.754, 17.691], [9.183, 3.301, 19.718], [7.833, 9.904, 19.63], [2.515, 8.258, 24.528], [4.262, 6.968, 24.895], [9.625, 5.85, 19.389], [9.517, 3.009, 24.53], [1.059, 1.528, 15.151], [4.266, 5.593, 23.427], [7.768, 4.159, 24.958], [7.768, 6.967, 24.898], [4.267, 1.719, 24.904], [9.393, 7.272, 20.875], [2.516, 4.478, 23.139], [7.745, 1.017, 21.166], [6.021, 0.567, 19.364], [9.517, 4.473, 23.135], [6.016, 3.008, 24.531], [9.517, 8.258, 24.529], [1.235, 2.554, 18.979], [0.766, 6.967, 24.902], [4.268, 0.346, 23.432], [2.51, 7.004, 22.944], [0.496, 4.646, 17.529], [0.767, 1.718, 24.903], [6.326, 5.964, 18.854], [4.546, 4.876, 19.446], [0.469, 9.129, 18.733], [2.518, 1.756, 22.949], [3.426, 7.905, 15.549], [2.277, 1.74, 20.639], [2.516, 3.01, 24.532], [0.712, 5.819, 21.359], [0.84, 3.098, 21.285], [0.966, 1.396, 17.329], [6.017, 4.476, 23.139], [6.017, 7.002, 22.946], [5.717, 1.917, 20.846], [4.216, 5.85, 21.21], [7.949, 5.789, 21.3], [4.115, 0.455, 20.995], [7.767, 0.343, 23.43], [0.766, 5.595, 23.428], [0.779, 8.172, 20.455], [8.169, 5.125, 17.256], [7.766, 1.717, 24.9], [0.768, 0.346, 23.431], [10.02, 4.416, 14.922], [7.768, 5.593, 23.428], [9.519, 7.001, 22.946], [6.016, 8.258, 24.528], [2.517, 9.73, 23.14], [2.424, 5.307, 19.512], [0.064, 9.478, 14.501], [5.568, 1.314, 16.333], [8.993, 8.257, 18.882], [5.306, 0.721, 13.66], [9.603, 0.323, 19.353], [9.598, 2.43, 16.915], [3.514, 8.461, 20.105], [2.805, 10.195, 14.554], [2.864, 1.972, 16.92], [6.118, 8.564, 19.114], [1.403, 7.711, 17.582], [2.706, 6.795, 16.644], [5.25, 9.611, 15.165], [2.166, 5.474, 15.608], [1.262, 0.097, 13.902], [6.123, 7.655, 16.181], [3.947, 6.272, 17.786], [4.655, 9.605, 19.331], [1.812, 3.711, 13.91], [8.891, 9.389, 15.951], [8.884, 7.63, 16.075], [4.435, 2.627, 16.416], [4.107, 3.427, 14.888], [9.601, 4.187, 16.59], [7.688, 9.668, 17.286], [6.297, 3.661, 20.14], [2.391, 4.39, 11.867], [10.361, 10.157, 16.919]]}, "structure_after_r2SCAN": {"cell_angstrom": [10.5, 10.5, 30.0], "elements": "Si O Si O O O O O O Si O O O O Si Si O Si O Si O O O O Si O Si Si O O Si O O Si Si Si O O O Si O Si O O O Si Si Si Si O O O O O O O O O O O Si Si O O Si O O Si O O O O Hf O O O O O O O O O O O Hf Hf Hf O Hf O O O O O Hf Hf O O Hf O Hf O O O Hf O O O O Hf Hf O O Hf O O O O Hf Hf O O Hf Hf O O Hf O O Hf O O O Hf Hf O O O Hf O Hf O Hf O O O O O O O O O O O O O Mo La O Mo O O Mo La Mo O Mo O Mo O O O O", "tags": "11101010110010101110000110000110000010011010110111100110111000100001110011112122211211121222111221212222121122212221211121121112211112211221222211111111111111111111111111111", "positions_angstrom": [[5.23, 9.406, 11.255], [10.373, 1.037, 10.094], [2.507, 8.678, 11.353], [9.895, 1.526, 5.97], [6.242, 2.677, 12.156], [2.95, 8.216, 5.248], [4.002, 8.654, 12.05], [3.954, 6.67, 8.673], [8.816, 2.363, 11.843], [9.862, 1.147, 11.639], [7.539, 0.433, 5.202], [5.524, 9.154, 5.173], [1.578, 7.348, 11.489], [8.316, 4.594, 7.614], [8.035, 9.242, 11.272], [4.426, 3.384, 8.496], [3.603, 2.22, 12.349], [7.228, 4.515, 8.787], [1.993, 2.406, 10.19], [0.412, 2.685, 6.513], [1.203, 8.597, 7.16], [1.874, 0.763, 8.138], [1.94, 2.366, 6.097], [7.443, 5.912, 9.613], [8.344, 6.078, 10.962], [10.326, 4.081, 5.948], [7.068, 9.426, 5.643], [8.041, 10.284, 8.243], [0.317, 2.795, 8.142], [5.375, 8.628, 9.836], [3.1, 3.148, 11.068], [9.375, 7.399, 7.194], [2.1, 6.208, 6.742], [9.219, 7.242, 5.576], [4.06, 9.236, 5.903], [2.875, 1.327, 6.948], [0.533, 1.495, 12.722], [3.12, 4.274, 8.168], [8.546, 5.795, 5.251], [7.565, 3.311, 11.482], [6.612, 9.258, 12.086], [1.636, 7.568, 5.97], [8.334, 7.65, 11.366], [5.764, 4.244, 8.143], [7.483, 3.328, 9.86], [5.107, 1.523, 12.359], [8.265, 1.59, 6.079], [4.108, 8.267, 8.902], [0.62, 6.766, 10.303], [4.415, 3.238, 10.112], [7.773, 9.918, 9.795], [0.289, 7.352, 5.043], [3.415, 0.221, 5.904], [9.942, 5.795, 10.826], [2.824, 8.848, 9.75], [9.588, 9.929, 7.907], [7.802, 4.878, 11.952], [5.013, 0.498, 11.062], [9.145, 10.201, 11.956], [7.849, 1.303, 7.658], [10.303, 8.498, 7.957], [2.657, 5.803, 8.217], [1.467, 5.9, 9.268], [7.112, 9.356, 7.275], [8.732, 4.411, 6.07], [4.313, 8.902, 7.454], [8.168, 8.371, 5.042], [0.997, 1.72, 9.15], [1.697, 9.885, 12.045], [10.481, 8.038, 9.499], [4.19, 2.051, 7.594], [7.878, 3.098, 5.577], [7.561, 7.008, 17.585], [4.127, 2.688, 20.35], [4.4, 9.497, 17.725], [8.288, 8.491, 21.149], [0.944, 3.874, 24.938], [0.99, 0.268, 21.321], [4.445, 3.874, 24.938], [0.945, 9.123, 24.938], [9.697, 1.465, 22.929], [2.043, -0.004, 18.852], [8.068, 9.696, 14.689], [7.945, 9.122, 24.938], [8.039, 4.522, 19.574], [0.806, 4.198, 19.629], [9.886, 1.479, 20.869], [4.446, 9.123, 24.938], [2.625, 6.592, 20.861], [6.196, 9.44, 23.118], [6.194, 1.467, 22.929], [9.696, 9.44, 23.118], [4.986, 3.378, 17.753], [9.415, 3.017, 19.635], [8.04, 9.662, 19.626], [2.694, 7.972, 24.509], [4.442, 6.683, 24.876], [9.782, 5.596, 19.338], [9.696, 2.723, 24.511], [1.387, 1.507, 15.092], [4.446, 5.308, 23.408], [7.947, 3.874, 24.939], [7.948, 6.681, 24.879], [4.447, 1.433, 24.885], [9.585, 6.991, 20.852], [2.695, 4.192, 23.12], [7.923, 0.741, 21.157], [6.223, 0.303, 19.34], [9.696, 4.187, 23.116], [6.196, 2.723, 24.512], [9.696, 7.972, 24.51], [1.696, 2.481, 18.712], [0.945, 6.681, 24.882], [4.447, 0.061, 23.413], [2.69, 6.718, 22.925], [0.674, 4.582, 17.429], [0.946, 1.432, 24.884], [6.53, 5.666, 18.819], [4.736, 4.611, 19.435], [0.69, 8.976, 18.796], [2.697, 1.47, 22.93], [3.77, 7.806, 15.58], [2.481, 1.424, 20.47], [2.695, 2.725, 24.513], [0.897, 5.515, 21.314], [1.051, 2.782, 21.08], [1.336, 1.201, 17.218], [6.197, 4.19, 23.12], [6.196, 6.716, 22.926], [5.889, 1.636, 20.833], [4.391, 5.554, 21.202], [8.153, 5.482, 21.275], [4.313, 0.144, 20.944], [7.947, 0.058, 23.411], [0.945, 5.31, 23.409], [0.978, 7.914, 20.464], [8.342, 4.859, 17.188], [7.945, 1.431, 24.88], [0.947, 0.06, 23.412], [10.207, 4.272, 14.842], [7.948, 5.307, 23.409], [9.699, 6.716, 22.927], [6.195, 7.973, 24.508], [2.696, 9.444, 23.121], [2.629, 5.109, 19.458], [0.177, 9.492, 14.475], [6.086, 1.255, 16.186], [9.235, 8.03, 18.864], [5.3, 0.684, 13.677], [9.82, 0.077, 19.383], [9.965, 2.25, 16.851], [3.757, 8.141, 20.051], [2.915, 9.99, 14.414], [3.335, 1.262, 16.776], [6.391, 8.292, 19.081], [1.732, 7.624, 17.632], [2.972, 6.7, 16.634], [5.532, 9.494, 15.135], [2.317, 5.49, 15.531], [1.408, 0.06, 13.834], [6.43, 7.561, 16.255], [4.173, 6.001, 17.715], [4.904, 9.312, 19.327], [2.016, 3.718, 13.918], [9.143, 9.255, 15.972], [9.186, 7.504, 16.134], [4.716, 2.315, 16.364], [4.232, 3.268, 14.969], [9.819, 3.996, 16.512], [8.041, 9.641, 17.329], [6.493, 3.373, 20.137], [2.482, 4.399, 11.84], [10.704, 9.981, 16.939]]}, "run_times": ["melt and quench of 2 cells with the learned potential PET-MAD, 64 runs (173 atoms): 2,351 to 5,609 s each on 4 vCPUs (AMD EPYC, Intel Xeon).", "r²SCAN relaxation, 127 runs (173 atoms): 161 to 933 s each on 16 vCPUs (AMD EPYC, Intel Xeon).", "HSE06 single point, 4 runs (173 atoms): 524 to 1,061 s each on 16 vCPUs (AMD EPYC, Intel Xeon)."]}